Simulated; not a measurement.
{"material": "amorphous B₂Sr₂O₅ on 4H-SiC", "family": "amorphous insulators on GaN and silicon carbide", "design": {"channel": "4H-SiC", "host": "Sr", "guest": "B", "share": 0.5, "nitrogen": 0}, "what": "one cell of amorphous B₂Sr₂O₅", "formula": "Sr26B26O65", "method": "Quenched from the melt with the learned potential PET-MAD, which also gave the vibrations, and relaxed with its cell in r²SCAN (our DFT code). The gap with vibrations is from one snapshot, so its difference from the gap at rest is noisy. A gap is at Γ. It passes over one filled level for every 20 anions, and up to as many empty ones that are spread over fewer than ten atoms. The optical permittivity is from r²SCAN in VASP.", "check_against_measurements": {"summary": "Barriers for holes were compared with 18 photoemission values from three groups, mostly of simple oxides on GaN. A change of insulator within one group's values was 0.63 eV off, against 1.03 eV for predicting no change, but among the metal oxides alone it was hardly better than predicting no change. Barriers for electrons failed the same check (1.6 eV off, no better than no change), and oxynitrides, the interface's own dipole and the other properties are unchecked.", "properties": {"barrier for holes": {"bar": "missed, with an error in a change of 0.63 eV, where 0.5 was allowed and predicting no change gives 1.03", "least_change_taken_as_resolved": "0.65 eV"}}, "failed": {"barrier for electrons": "an error in a change of 1.63 eV, against a bar of 0.50 and 1.60 for predicting no change"}}, "known_limit": "Against 12 measured cases on GaN and SiC, ten of this method's conduction edges were within about 0.8 eV, as often high as low. MgO's was about 3 eV too low, and that of an oxide of Al and Ti 1.5 eV too high. So a change in the barrier for electrons between insulators was no better than predicting none.", "caveats": ["By our own rule, a cell is partly crystallised if its cations' strongest Bragg peak is over half a perfect crystal's. Glassy ones have 0.15 to 0.4 of it, and some lie between.", "The hybrid's gaps of these glasses can miss those of real films by about 2 eV either way. Silica's is 9.9 eV against a measured 8.9 (Afanas'ev and Stesmans, 2000), and MgO's barriers on GaN are 2.3 eV for holes and 0.1 for electrons, against a measured 1.2 and 2.8 (Supardan and colleagues, 2019)."], "quench_ps": 13.8, "partly_crystallised": false, "density_g_cm3": 3.162, "optical_permittivity_zz": 2.49, "gap_ev": {"r2scan": 3.924, "hse06": 4.905, "dielectric_dependent_pbe0": 7.037, "dielectric_dependent_pbe0_with_vibrations": 6.796}, "cations": {"B": {"anions_around": 2.846, "median_bond_angstrom": 1.369}, "Sr": {"anions_around": 6.346, "median_bond_angstrom": 2.545}}, "largest_force_left_ev_angstrom": 0.014, "structure_from_learned_potential": {"lattice_angstrom": [[12.442, 0.0, 0.0], [0.0, 12.442, 0.0], [0.0, 0.0, 12.442]], "sites_fractional": [["O", 0.1685, 0.6883, 0.2816], ["B", 0.0852, 0.0797, 0.4267], ["O", 0.9202, 0.2424, 0.1802], ["O", 0.6291, 0.4766, 0.0964], ["B", 0.3408, 0.1704, 0.529], ["O", 0.7569, 0.6196, 0.6621], ["B", 0.7681, 0.0042, 0.7235], ["Sr", 0.5901, 0.2902, 0.0178], ["O", 0.589, 0.3611, 0.5948], ["B", 0.7441, 0.0213, 0.3186], ["Sr", 0.8365, 0.5101, 0.142], ["O", 0.7817, 0.9729, 0.8285], ["O", 0.9397, 0.7761, 0.7753], ["Sr", 0.9538, 0.0853, 0.8476], ["O", 0.4286, 0.4652, 0.6131], ["O", 0.71, 0.9418, 0.6513], ["O", 0.5035, 0.4224, 0.3527], ["O", 0.7416, 0.1866, 0.1015], ["Sr", 0.0305, 0.3274, 0.0087], ["B", 0.1334, 0.5401, 0.6104], ["O", 0.1078, 0.3809, 0.3209], ["O", 0.127, 0.1741, 0.8053], ["O", 0.1955, 0.558, 0.6998], ["O", 0.5995, 0.5496, 0.5724], ["O", 0.1758, 0.1131, 0.3786], ["B", 0.0252, 0.438, 0.2728], ["Sr", 0.7297, 0.7844, 0.7936], ["Sr", 0.1723, 0.3548, 0.7309], ["B", 0.7812, 0.7148, 0.0117], ["B", 0.6494, 0.6054, 0.66], ["O", 0.0411, 0.125, 0.5153], ["Sr", 0.3134, 0.3963, 0.4618], ["O", 0.4199, 0.2481, 0.1379], ["B", 0.3779, 0.6566, 0.0085], ["Sr", 0.7015, 0.4649, 0.4188], ["O", 0.6836, 0.5714, 0.254], ["O", 0.319, 0.6703, 0.0894], ["B", 0.6072, 0.5328, 0.1865], ["O", 0.7715, 0.6846, 0.4202], ["Sr", 0.3349, 0.0023, 0.3643], ["O", 0.8829, 0.2797, 0.8446], ["O", 0.5735, 0.1394, 0.732], ["O", 0.0321, 0.4573, 0.1626], ["Sr", 0.7408, 0.2637, 0.6787], ["O", 0.8915, 0.7987, 0.5331], ["Sr", 0.9937, 0.3374, 0.4883], ["O", 0.5833, 0.6416, 0.7402], ["B", 0.006, 0.0495, 0.0862], ["O", 0.8274, 0.0905, 0.686], ["B", 0.382, 0.3914, 0.9292], ["B", 0.3726, 0.8093, 0.558], ["O", 0.2397, 0.8672, 0.2621], ["O", 0.3483, 0.5329, 0.322], ["O", 0.4771, 0.4084, 0.8794], ["O", 0.0354, 0.9408, 0.7091], ["Sr", 0.8754, 0.0005, 0.517], ["B", 0.4513, 0.5011, 0.2992], ["O", 0.7066, 0.2891, 0.3177], ["O", 0.7731, 0.1146, 0.375], ["O", 0.0304, 0.0174, 0.1959], ["O", 0.377, 0.409, 0.0424], ["O", 0.1482, 0.4432, 0.5549], ["B", 0.5363, 0.4561, 0.5934], ["Sr", 0.526, 0.2293, 0.3061], ["O", 0.6597, 0.0173, 0.2412], ["O", 0.5871, 0.1135, 0.9252], ["O", 0.0313, 0.9877, 0.3834], ["Sr", 0.3805, 0.6126, 0.7336], ["Sr", 0.2195, 0.5175, 0.1774], ["O", 0.7091, 0.8002, 0.0032], ["B", 0.036, 0.9469, 0.2792], ["B", 0.9452, 0.3549, 0.7816], ["B", 0.568, 0.9683, 0.2951], ["O", 0.8415, 0.3745, 0.0053], ["O", 0.9276, 0.3626, 0.6754], ["O", 0.2346, 0.3014, 0.1087], ["Sr", 0.6223, 0.5435, 0.9099], ["O", 0.4151, 0.1251, 0.8377], ["O", 0.3488, 0.0616, 0.5552], ["B", 0.8056, 0.3429, 0.9097], ["Sr", 0.1777, 0.0737, 0.6559], ["B", 0.8207, 0.7444, 0.4857], ["Sr", 0.1143, 0.2072, 0.2266], ["O", 0.2877, 0.2383, 0.6008], ["O", 0.7913, 0.9293, 0.3457], ["O", 0.0494, 0.6056, 0.5805], ["Sr", 0.7148, 0.7758, 0.2371], ["O", 0.5298, 0.0284, 0.3791], ["O", 0.3844, 0.8246, 0.4586], ["O", 0.3854, 0.2092, 0.4369], ["O", 0.4336, 0.644, 0.9254], ["O", 0.3674, 0.798, 0.6578], ["O", 0.08, 0.1211, 0.0448], ["O", 0.0146, 0.4195, 0.8358], ["B", 0.9885, 0.8558, 0.7388], ["B", 0.3432, 0.3155, 0.1014], ["B", 0.8292, 0.2167, 0.1427], ["Sr", 0.0127, 0.6588, 0.4019], ["O", 0.8321, 0.6966, 0.1075], ["O", 0.4991, 0.5601, 0.2148], ["O", 0.8076, 0.2718, 0.4786], ["O", 0.0493, 0.8369, 0.2704], ["O", 0.7919, 0.6443, 0.9248], ["O", 0.9165, 0.0201, 0.0362], ["O", 0.5286, 0.8741, 0.2596], ["B", 0.7624, 0.2297, 0.3883], ["B", 0.5263, 0.1196, 0.8344], ["O", 0.9418, 0.4802, 0.3335], ["Sr", 0.5412, 0.0131, 0.5851], ["B", 0.1579, 0.7967, 0.2679], ["Sr", 0.2571, 0.159, 0.9428], ["Sr", 0.4438, 0.2892, 0.7211], ["Sr", 0.3826, 0.7314, 0.2744], ["Sr", 0.7197, 0.9984, 0.0137], ["Sr", 0.9331, 0.5848, 0.7399], ["O", 0.7097, 0.362, 0.8636], ["O", 0.2966, 0.3477, 0.8767]]}, "structure_after_r2scan": {"lattice_angstrom": [[12.245, -0.297, -0.124], [-0.297, 12.218, 0.268], [-0.124, 0.268, 12.648]], "sites_fractional": [["O", 0.1632, 0.7017, 0.2504], ["B", 0.0839, 0.0752, 0.4382], ["O", 0.9205, 0.2561, 0.1712], ["O", 0.616, 0.4551, 0.0896], ["B", 0.3512, 0.1539, 0.551], ["O", 0.7588, 0.666, 0.6208], ["B", 0.7865, 0.9952, 0.7287], ["Sr", 0.5939, 0.2546, 0.0235], ["O", 0.5967, 0.3629, 0.5753], ["B", 0.7391, 0.0192, 0.3403], ["Sr", 0.8205, 0.523, 0.1145], ["O", 0.8127, 0.959, 0.8306], ["O", 0.9547, 0.7638, 0.8074], ["Sr", 0.9593, 0.1072, 0.8508], ["O", 0.4391, 0.4669, 0.6016], ["O", 0.7192, 0.9308, 0.6635], ["O", 0.4978, 0.4126, 0.3501], ["O", 0.7447, 0.1568, 0.1164], ["Sr", 0.0191, 0.3529, 0.9916], ["B", 0.1497, 0.5291, 0.5789], ["O", 0.0949, 0.4122, 0.308], ["O", 0.1422, 0.1921, 0.8163], ["O", 0.1938, 0.5798, 0.6666], ["O", 0.6117, 0.555, 0.549], ["O", 0.1607, 0.1428, 0.392], ["B", 0.0109, 0.4603, 0.2505], ["Sr", 0.7413, 0.7717, 0.7976], ["Sr", 0.1906, 0.3747, 0.7513], ["B", 0.739, 0.7204, 0.0157], ["B", 0.6554, 0.6121, 0.633], ["O", 0.0478, 0.0787, 0.5374], ["Sr", 0.3228, 0.3752, 0.4583], ["O", 0.4395, 0.2224, 0.1497], ["B", 0.3835, 0.6751, 0.9913], ["Sr", 0.71, 0.4561, 0.403], ["O", 0.6707, 0.5553, 0.2405], ["O", 0.3321, 0.6853, 0.0748], ["B", 0.5922, 0.5121, 0.1747], ["O", 0.795, 0.6547, 0.4323], ["Sr", 0.3067, 0.0039, 0.3849], ["O", 0.8647, 0.3068, 0.8179], ["O", 0.5695, 0.1284, 0.7343], ["O", 0.0229, 0.4732, 0.1412], ["Sr", 0.7454, 0.2561, 0.6578], ["O", 0.9122, 0.7607, 0.5461], ["Sr", 0.9934, 0.3837, 0.4755], ["O", 0.6046, 0.6178, 0.7259], ["B", 0.0192, 0.0734, 0.0895], ["O", 0.8416, 0.0868, 0.6853], ["B", 0.3317, 0.401, 0.9379], ["B", 0.3629, 0.7993, 0.5376], ["O", 0.242, 0.8869, 0.2407], ["O", 0.3502, 0.536, 0.3273], ["O", 0.3796, 0.4326, 0.843], ["O", 0.0645, 0.9429, 0.7947], ["Sr", 0.8778, 0.9657, 0.5253], ["B", 0.4444, 0.4925, 0.2953], ["O", 0.7131, 0.2754, 0.3169], ["O", 0.7906, 0.1092, 0.39], ["O", 0.0354, 0.0443, 0.2006], ["O", 0.4007, 0.3565, 0.018], ["O", 0.1711, 0.4215, 0.5626], ["B", 0.5446, 0.4579, 0.5745], ["Sr", 0.5289, 0.2111, 0.3218], ["O", 0.6367, 0.0285, 0.2908], ["O", 0.6214, 0.092, 0.9185], ["O", 0.0428, 0.9811, 0.3808], ["Sr", 0.3892, 0.6094, 0.7178], ["Sr", 0.2216, 0.5242, 0.171], ["O", 0.6692, 0.7959, 0.9731], ["B", 0.0409, 0.9603, 0.2737], ["B", 0.9283, 0.3915, 0.7583], ["B", 0.5571, 0.9474, 0.3336], ["O", 0.8129, 0.3699, 0.9838], ["O", 0.8999, 0.4137, 0.6566], ["O", 0.2861, 0.334, 0.1735], ["Sr", 0.5947, 0.528, 0.9099], ["O", 0.4483, 0.1634, 0.8752], ["O", 0.3392, 0.0418, 0.5771], ["B", 0.7789, 0.3467, 0.8861], ["Sr", 0.1794, 0.0754, 0.6791], ["B", 0.821, 0.6966, 0.527], ["Sr", 0.1183, 0.2373, 0.2314], ["O", 0.315, 0.2282, 0.6205], ["O", 0.7839, 0.9221, 0.3557], ["O", 0.066, 0.5751, 0.5205], ["Sr", 0.708, 0.7518, 0.2771], ["O", 0.5034, 0.9843, 0.4169], ["O", 0.3083, 0.802, 0.4528], ["O", 0.3928, 0.1879, 0.4549], ["O", 0.4319, 0.6606, 0.9065], ["O", 0.4189, 0.7957, 0.6226], ["O", 0.0926, 0.1552, 0.0529], ["O", 0.0119, 0.4436, 0.8103], ["B", 0.0056, 0.8557, 0.8041], ["B", 0.3744, 0.3059, 0.1216], ["B", 0.8303, 0.2082, 0.1474], ["Sr", 0.9978, 0.681, 0.3744], ["O", 0.7898, 0.7305, 0.1124], ["O", 0.4824, 0.5352, 0.1965], ["O", 0.8204, 0.2783, 0.4745], ["O", 0.0476, 0.8518, 0.2496], ["O", 0.7589, 0.6311, 0.9535], ["O", 0.9359, 0.0319, 0.0332], ["O", 0.5393, 0.8498, 0.2895], ["B", 0.7745, 0.2246, 0.3913], ["B", 0.5471, 0.1215, 0.8432], ["O", 0.9239, 0.4995, 0.3024], ["Sr", 0.5325, 0.9828, 0.6123], ["B", 0.1568, 0.8124, 0.2424], ["Sr", 0.2676, 0.1705, 0.9596], ["Sr", 0.4705, 0.2987, 0.7257], ["Sr", 0.3713, 0.7362, 0.2696], ["Sr", 0.7412, 0.975, 0.014], ["Sr", 0.9858, 0.6159, 0.6876], ["O", 0.676, 0.3526, 0.8439], ["O", 0.2219, 0.3932, 0.9512]]}, "run_times": ["r²SCAN and HSE06 on the channel's crystal in our DFT code (8 atoms): 8 s on 16 vCPUs (Intel Xeon).", "melt, quench and vibrations of the glass with PET-MAD, 6 runs (117 atoms): 2,378 to 2,568 s each on 4 vCPUs (AMD EPYC).", "r²SCAN relaxation of the glass in our DFT code, 6 runs (117 atoms): 240 to 799 s each on 16 vCPUs (AMD EPYC, Intel Xeon).", "levels of the glass in our DFT code, once with HSE06 and twice with dielectric-dependent PBE0, 6 runs (117 atoms): 255 to 711 s each on 16 vCPUs (AMD EPYC, Intel Xeon).", "melt and quench of the insulator on the channel with PET-MAD, 10 runs (288 atoms): 840 to 2,467 s each on 16 vCPUs (AMD EPYC, Intel Xeon).", "r²SCAN relaxation of the stack in our DFT code, 10 runs (384 atoms): 297 to 663 s each on 16 vCPUs (AMD EPYC, Intel Xeon)."]}